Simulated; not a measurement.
{"formula": "RbCu2SbBr6", "space_group": "R-3", "property": "relaxed structure and formation energy", "method": {"name": "r²SCAN+rVV10", "program": "dft"}, "notes": ["A learned potential took the relaxation's first steps, and DFT finished it. No distortion of lower symmetry was looked for, except any that an order of spins or orbitals brings, so the crystal may be unstable against one.", "The values with spin–orbit coupling rest on a further run, with no atom moved. All the others leave it out.", "The hull is built from a list of measured and predicted phases of these elements, in the same method. Most of those were relaxed by a learned potential and then loosely by DFT, which in a few left the potential's cell as it was.", "In our tests the cohesive energies of 22 transition metals missed by 0.4 eV per atom on average, and a compound carries its elements' errors in proportion.", "The formation energy is relative to bcc Rb, fcc Cu, rhombohedral Sb and solid Br₂.", "Our list of phases has no other structure of this formula, so none was compared.", "r²SCAN binds monovalent Cu in halides too weakly against divalent Cu and the metal, by 0.3 to 0.5 eV for each Cu atom in our tests against measurement. So it makes the real CuCl, CuBr and CuI unstable, and halides with less Cu too stable.", "r²SCAN+rVV10 puts Cu's and Ag's filled d levels too high, so such a compound's gap is typically 1 to 2 eV too narrow, and can close.", "With spin–orbit coupling a gap in r²SCAN+rVV10 is usually too narrow, so it needn't be nearer the real one than the gap without."], "values": {"formation_energy_eV_per_atom": -0.743, "energy_above_hull_meV_per_atom": 89, "cohesive_energy_eV_per_atom": 2.82, "band_gap_eV": 2.02, "gap_is_direct": false, "least_direct_gap_eV": 2.06, "density_g_per_cm3": 3.96, "volume_Å3_per_atom": 34.15, "magnetic_order": "none", "formation_energy_with_spin_orbit_eV_per_atom": -0.737, "band_gap_with_spin_orbit_eV": 1.91, "least_direct_gap_with_spin_orbit_eV": 1.93, "dimensions_of_bonding": 3, "is_polar": false, "nearest_neighbours_Å": {"Cu–Br": 2.34, "Sb–Br": 2.82, "Rb–Br": 3.36}, "neighbours": {"Rb": "6 Br at 3.36 Å [RbBr₆ octahedron, angles 78 to 102°]", "Cu": "3 Br at 2.34 Å [CuBr₃ trigonal plane]", "Sb": "6 Br at 2.82 Å [SbBr₆ octahedron]", "Br": "1 Cu at 2.34 Å, 1 Sb at 2.82 Å (Cu–Br–Sb 113°) and 1 Rb at 3.36 Å"}, "lowest_mixture_of_other_formulas": [{"formula": "Cu3Br4", "space_group": "P-43m", "share_of_atoms": 0.35, "formation_energy_eV_per_atom": -0.405, "structure_is_from": "OQMD"}, {"formula": "Rb3Sb2Br9", "space_group": "P2_1/c", "share_of_atoms": 0.35, "formation_energy_eV_per_atom": -1.288, "structure_is_from": "the Materials Project"}, {"formula": "RbSb2Br7", "space_group": "P-1", "share_of_atoms": 0.25, "formation_energy_eV_per_atom": -0.956, "structure_is_by_analogy": true}, {"formula": "Cu", "share_of_atoms": 0.05}], "energy_above_that_mixture_meV_per_atom": 89}, "structure": {"cell": {"a": 7.096, "c": 23.496}, "sites": [["Rb", "3a", 0, 0, 0], ["Cu", "6c", 0, 0, 0.2258], ["Sb", "3b", 0, 0, 0.5], ["Br", "18f", 0.0013, 0.3452, 0.0982]], "relaxed_in": "r²SCAN+rVV10", "before_relaxation": {"source": "a calculated one from the Alexandria database", "space_group": "R-3", "cell": {"a": 7.361, "c": 23.416}, "sites": [["Rb", "3a", 0, 0, 0], ["Cu", "6c", 0, 0, 0.2313], ["Sb", "3b", 0, 0, 0.5], ["Br", "18f", 0.0034, 0.3685, 0.0953]]}}, "notes_on_the_results": {"notes": ["Through its 3 Br, Cu shares corners with 3 Sb. Through its 6 Br, Sb shares corners with 6 Cu. That count leaves out Rb.", "Without a learned potential's first steps, DFT ends in a similar structure, which isn't clearly lower.", "No moments survive from a start with parallel spins.", "The band gap is indirect, from a point near k = (0.64, −0.28, 0.31) to the zone-boundary point k = (0, 0, 1.5). The least direct gap lies at the zone-boundary point k = (0, 0, 1.5). Here k is in the reciprocal axes of the conventional cell."], "on_the_method": {"known_error": "On compounds with a large volume per atom in our tests, it missed measured formation enthalpies by 0.06 eV per atom and volumes by 1.7% on average. Its competing phases and elements may have used any of our builds. Put on one zero, their energies agreed within 0.13 meV per atom in nine of ten, but about one magnetic run in fifty ended in another state."}}, "run_times": {"relaxation_and_ground_state": ["The learned potential PET-MAD, first guess at the structure, which DFT may not use (10 atoms): 11 s on 4 vCPUs (AMD EPYC).", "r²SCAN+rVV10 single point, 5 runs (10 atoms): from 8 s (25 k-points) to 20 s (128 k-points) on 4 vCPUs (Intel Xeon), summing to 73 s.", "r²SCAN+rVV10 relaxation, 3 runs (10 atoms, 25 k-points): from 9 s (2 steps) to 24 s (8 steps) on 4 vCPUs (Intel Xeon), summing to 48 s.", "r²SCAN+rVV10 single point with band energies (10 atoms, 32 k-points, bands at 51 k-points): 12 s on 16 vCPUs (Intel Xeon).", "r²SCAN+rVV10 single point with band energies (10 atoms, 32 k-points, bands at 26 k-points): 15 s on 4 vCPUs (Intel Xeon).", "r²SCAN+rVV10+SOC single point with band energies, 2 runs (10 atoms, 25 k-points): 9 s (bands at 8 k-points) and 14 s (with a search for the band edges over many further k-points) on 16 vCPUs (Intel Xeon).", "Together these used 19 vCPU-minutes."]}}